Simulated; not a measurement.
{"formula": "RbSrInO3", "space_group": "Cmcm", "property": "band gap", "method": {"name": "HSE06, without phonons or spin–orbit coupling, but for the values that name the coupling", "program": "dft", "known_error": "In our tests on 31 oxides and halides of Zn, Cd, Ga, In, Ge, Sn or Sb, HSE06's gap was nearly always narrower than the measured one, by 0.55 eV on average."}, "notes": ["HSE06's band edges were sought on its k-mesh, at points where the ground state's bands lie at or near their edges, and where its own levels pointed to a narrower gap. So a place that symmetry doesn't fix is usually taken from those bands, and is only rough.", "Coordinates of k are in the reciprocal axes of the conventional cell."], "values": {"band_gap_eV": 3.55, "gap_type": "indirect, but nearly direct", "valence_top_at": "near k = (0.33, 0, 0)", "conduction_bottom_at": "Γ", "least_direct_gap_eV": 3.56, "least_direct_gap_at": "Γ", "band_gap_with_spin_orbit_eV": 3.55}, "structure": {"cell": {"a": 6.127, "b": 12.165, "c": 6.038}, "sites": [["Rb", "4c", 0, 0.2448, 0.25], ["Sr", "4c", 0, 0.5814, 0.25], ["In", "4c", 0, 0.9417, 0.25], ["O", "4c", 0, 0.7736, 0.25], ["O", "8e", 0.2289, 0, 0]], "relaxed_in": "r²SCAN", "starting_structure": "a calculated one, made by putting other elements into a structure from the Materials Project or the Crystallography Open Database and relaxing it with the learned potential PET-OMat"}, "ground_state": {"method": "r²SCAN", "program": "dft", "energy_above_hull_meV_per_atom": 35, "band_gap_eV": 2.68, "magnetic_order": "none"}, "notes_on_the_results": {"notes": ["Spin–orbit coupling doesn't change the gap in r²SCAN on this structure, and so is taken not to change HSE06's."]}, "run_times": {"this_property": ["HSE06 single point with band energies (12 atoms, 48 k-points, bands at 4 k-points): 14 s on 16 vCPUs (AMD EPYC).", "r²SCAN+SOC single point with band energies (12 atoms, 48 k-points, with a search for the band edges over many further k-points): 8 s on 16 vCPUs (AMD EPYC).", "Together these used 5.9 vCPU-minutes.", "Of these, the runs added for a study of the band edges with spin–orbit coupling (methods run: r²SCAN+SOC) used 2.1 vCPU-minutes.", "A calculation may also rest on runs that weren't added for it."]}}